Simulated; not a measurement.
{"formula": "MnSb2O6", "space_group": "C2/m", "property": "electric field gradients and quadrupole couplings", "method": {"name": "r²SCAN+U (U = 1.7 eV on Mn)", "program": "dft", "known_error": "In our tests on 74 crystals, none a known magnet or with a U, 83 quadrupole couplings lay typically 10% from the measured ones, but small ones can be far off, and in four salts with nearly degenerate d orbitals Fe's Mössbauer splittings were mostly 1.6 to 3 times too large."}, "notes": ["The gradients are for atoms at rest. Vzz is the tensor's principal value of largest size. A coupling is the size of eQVzz/h, for the isotope's tabulated quadrupole moment Q (Stone, IAEA, INDC(NDS)-0833, 2021). A site's number counts its element's sites in the structure's order.", "Spin–orbit coupling is left out, which can move the gradients at and beside Sb. In our tests it moved some heavy elements' by next to nothing, and Bi's in Bi₂Se₃ by over half.", "At Mn, O1, O2, O3, O4 and O5, a coarser mesh of k-points may change the gradient by up to a quarter, or by 0.04 × 10²¹ V/m² where it is small.", "The gradients are those of the magnetic state, whose order, uneven filling of the orbitals or slight distortion can give a site a gradient or an asymmetry that the structure's symmetry forbids. Where it makes a site's atoms differ, the largest is given. An NQR line leaves out the hyperfine field of that order, which would split it.", "The remaining notes are on the crystal's structure and ground state.", "r²SCAN+U can choose the wrong magnetic order, or give one to a crystal that really has none."], "caution": "Some of these results are doubtful; see the notes after them.", "values": {"sites": {"Mn": {"Vzz_1e21_V_per_m2": -0.91, "asymmetry": 0.04, "isotope": "55Mn", "quadrupole_coupling_size_MHz": 7.28, "highest_NQR_line_MHz": 2.18}, "Sb1": {"Vzz_1e21_V_per_m2": 14.1, "asymmetry": 0.49, "Vzz_axis": "along b (towards a neighbouring O)", "isotope": "121Sb", "quadrupole_coupling_size_MHz": 185, "highest_NQR_line_MHz": 53.0}, "Sb2": {"Vzz_1e21_V_per_m2": -11.2, "asymmetry": 0.35, "Vzz_axis": "at 40° to its shortest bond (to O)", "isotope": "121Sb", "quadrupole_coupling_size_MHz": 147, "highest_NQR_line_MHz": 43.1}, "Sb3": {"Vzz_1e21_V_per_m2": -16.9, "asymmetry": 0.56, "Vzz_axis": "towards a neighbouring O", "isotope": "121Sb", "quadrupole_coupling_size_MHz": 222, "highest_NQR_line_MHz": 63.1}, "O1": {"Vzz_1e21_V_per_m2": -13.8, "asymmetry": 0.14, "isotope": "17O", "quadrupole_coupling_size_MHz": 8.56, "highest_NQR_line_MHz": 2.56}, "O2": {"Vzz_1e21_V_per_m2": 12.0, "asymmetry": 0.74, "isotope": "17O", "quadrupole_coupling_size_MHz": 7.46, "highest_NQR_line_MHz": 2.06}, "O3": {"Vzz_1e21_V_per_m2": 12.6, "asymmetry": 0.66, "isotope": "17O", "quadrupole_coupling_size_MHz": 7.82, "highest_NQR_line_MHz": 2.19}, "O4": {"Vzz_1e21_V_per_m2": 12.1, "asymmetry": 0.35, "isotope": "17O", "quadrupole_coupling_size_MHz": 7.51, "highest_NQR_line_MHz": 2.2}, "O5": {"Vzz_1e21_V_per_m2": -11.4, "asymmetry": 0.81, "isotope": "17O", "quadrupole_coupling_size_MHz": 7.09, "highest_NQR_line_MHz": 1.93}}}, "structure": {"cell": {"a": 9.112, "b": 6.824, "c": 7.331, "beta": 110.65}, "sites": [["Mn", "4i", 0.3405, 0, 0.343], ["Sb", "2a", 0, 0, 0], ["Sb", "2c", 0, 0, 0.5], ["Sb", "4i", 0.3276, 0, 0.8224], ["O", "4g", 0, 0.3065, 0], ["O", "4i", 0.0927, 0, 0.2861], ["O", "4i", 0.2246, 0, 0.0223], ["O", "4i", 0.4336, 0, 0.6434], ["O", "8j", 0.1632, 0.1872, 0.659]], "relaxed_in": "r²SCAN+U (U = 1.7 eV on Mn)", "starting_structure": "a calculated one from the Materials Project"}, "ground_state": {"method": "r²SCAN+U", "program": "dft", "energy_above_hull_meV_per_atom": 60, "magnetic_order": "antiferromagnetic"}, "notes_on_the_results": {"notes": ["By Löwdin's projections, Sb1's p orbital along the axis of Vzz holds 0.59 electrons, and the two across it 0.58 each on average; Sb2's p orbital along the axis of Vzz holds 0.58 electrons, and the two across it 0.57 each on average; Sb3's p orbital along the axis of Vzz holds 0.59 electrons, and the two across it 0.58 each on average. These counts move charge from anions to cations, so they compare only between sites with like neighbours, and to about 0.03 electron. In our tests an imbalance of under 0.2 electron followed the gradient poorly.", "Where the asymmetry is near 1, Vzz's sign and axis say little.", "The remaining notes are on the crystal's structure and ground state.", "The crystal lies 60 meV per atom above another structure of this formula, a measured one (COD 1530956) in space group P321.", "The electrons with a U may settle in several states, and this is the lowest that a search found in this cell.", "The crystal comes out as a metal with its U, which suits insulators: a U favours moments, and an order of charges or orbitals that would open a gap can be missed."]}, "run_times": {"this_property": ["r²SCAN+U single point with electric field gradients, 2 runs (36 atoms, spin-polarised): 3.8 min (140 k-points) and 9.2 min (270 k-points) on 16 vCPUs (Intel Xeon).", "r²SCAN+U single point (36 atoms, 240 k-points, spin-polarised): 9.6 min on 16 vCPUs (Intel Xeon).", "Together these used 6.0 vCPU-hours."]}}